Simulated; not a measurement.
{"material": "Cd(0001) on PtSi(111) (MnP structure)", "family": "metal films on silicides and a germanide", "design": {"metal": "Cd(0001)", "substrate": "PtSi(111)"}, "interface": "Cd(0001) on PtSi(111) (MnP structure)", "metal_structure": "hcp", "model": "A clean film on a clean face, at 0 K. It is strained to a common cell with at least six of its atoms to a layer, and never to a smaller one or a multiple of that, even where the two lattices match, so it usually meets the face at many different sites. The work of adhesion is the work to part them, or twice the metal's surface energy if that is less. The contact angle follows from it by the Young–Dupré equation.", "method": "r²SCAN+rVV10 with PAW at 450 eV, in the DFT code. The learned potential PET-MAD searched for the face's reconstruction and the film's placing, and DFT relaxed the lowest that it found, with the ceramic's lower half held and the film's outer layers rigid. There is no dipole correction. Each material's crystal and surface energy, and an insulator's band edges, were calculated once beforehand, and aren't among this design's timed runs.", "check_against_measurements": {"summary": "No measurement of wetting was found for these crystals, so the values are unchecked. On insulating oxides and halides, the same method's changes were 0.73 J/m² off, against 0.84 for predicting none.", "properties": {}}, "known_limit": "The work to part is the strained film's, while the metal's surface energy is the unstrained one. The contact angle, the cap on the work of adhesion and any interface energy therefore mix the two, and may be biased where the strain changes the film's area by over 5%, as it does in this cell. The size of that bias wasn't calculated.", "work_of_adhesion_J_per_m2": 0.92, "work_to_part_J_per_m2": 1.67, "work_to_part_before_sides_relax_J_per_m2": 1.92, "work_to_part_by_PET_MAD_J_per_m2": 1.26, "given_back_as_sides_relax_J_per_m2": {"film": 0.12, "ceramic": 0.13}, "contact_angle_degrees": 0, "metal_surface_energy_J_per_m2": 0.46, "ceramic_surface_energy_mean_of_both_faces_J_per_m2": 1.62, "first_layer_above_highest_ceramic_atom_angstrom": 1.86, "first_layer_to_nearest_ceramic_atom": {"Cd–Pt": {"least_angstrom": 2.72, "mean_angstrom": 2.92, "film_atoms": 11, "film_atoms_near_the_least": 9, "near_means_within_angstrom": 0.35}, "Cd–Si": {"least_angstrom": 2.67, "mean_angstrom": 3.08, "film_atoms": 11, "film_atoms_near_the_least": 7, "near_means_within_angstrom": 0.35}}, "in_the_top_angstrom_of_a_cell_of_the_bare_face": "3 Pt and 3 Si", "area_angstrom2": 88.7, "film_principal_strains": [0.0402, 0.0157], "angle_as_laid_between_film_shortest_in_plane_bond_and_face_shortest_repeat_degrees": 23.6, "k_mesh": [3, 3, 1], "crystals": ["PtSi is indexed in Pnma, with a = 5.602 Å, b = 3.598 Å, c = 5.934 Å, as DFT relaxed it. It started from the Crystallography Open Database's entry 2106969, which PET-MAD relaxed first."], "structure_relaxed_by_PET_MAD": {"cell_angstrom": [[4.714, 6.662, 0.0], [-8.603, 6.662, 0.0], [0.0, 0.0, 30.81]], "elements": ["Pt", "Pt", "Si", "Si", "Pt", "Pt", "Si", "Si", "Si", "Si", "Pt", "Pt", "Si", "Si", "Pt", "Pt", "Pt", "Pt", "Si", "Si", "Pt", "Pt", "Si", "Si", "Si", "Si", "Pt", "Pt", "Si", "Si", "Pt", "Pt", "Pt", "Pt", "Si", "Si", "Pt", "Pt", "Si", "Si", "Si", "Si", "Pt", "Pt", "Si", "Si", "Pt", "Pt", "Pt", "Pt", "Si", "Si", "Pt", "Pt", "Si", "Si", "Si", "Si", "Pt", "Pt", "Si", "Si", "Pt", "Pt", "Cd", "Cd", "Cd", "Cd", "Cd", "Cd", "Cd", "Cd", "Cd", "Cd", "Cd", "Cd", "Cd", "Cd", "Cd", "Cd", "Cd", "Cd", "Cd", "Cd", "Cd", "Cd", "Cd", "Cd", "Cd", "Cd", "Cd", "Cd", "Cd", "Cd", "Cd", "Cd", "Cd", "Cd", "Cd", "Cd", "Cd", "Cd", "Cd", "Cd", "Cd", "Cd", "Cd", "Cd"], "positions_angstrom": [[-0.291, 6.49, 5.5], [-6.949, 6.49, 5.5], [4.056, 5.944, 5.728], [-2.602, 5.944, 5.728], [-4.398, 7.597, 6.179], [2.261, 7.597, 6.179], [-2.742, 9.343, 6.113], [-0.798, 2.681, 6.113], [-7.005, 8.749, 5.836], [-0.347, 8.749, 5.836], [-5.365, 10.369, 6.345], [-3.42, 3.707, 6.345], [1.461, 5.281, 6.524], [-5.198, 5.281, 6.524], [-1.035, 4.694, 7.447], [-2.98, 11.356, 7.447], [-0.052, 0.835, 7.76], [-1.996, 7.497, 7.76], [-4.476, 7.166, 8.471], [2.183, 7.166, 8.471], [-6.3, 8.762, 8.751], [0.358, 8.762, 8.751], [-4.817, 10.656, 8.802], [-2.872, 3.994, 8.802], [-0.197, 2.941, 8.902], [-2.142, 9.603, 8.902], [1.311, 4.856, 9.015], [-5.347, 4.856, 9.015], [-0.482, 6.468, 9.291], [-7.14, 6.468, 9.291], [3.64, 6.087, 10.049], [-3.018, 6.087, 10.049], [-3.928, 8.834, 10.385], [-1.992, 2.178, 10.384], [-6.444, 8.441, 11.156], [0.204, 8.441, 11.157], [0.373, 3.409, 11.407], [-1.565, 10.072, 11.415], [1.873, 5.318, 11.56], [-4.781, 5.327, 11.568], [-4.091, 10.922, 11.617], [-2.153, 4.269, 11.632], [-0.64, 6.141, 11.722], [-7.287, 6.137, 11.704], [-2.44, 7.778, 12.042], [-0.489, 1.105, 12.002], [-4.919, 7.47, 12.716], [1.736, 7.472, 12.708], [-5.896, 10.222, 13.092], [-3.953, 3.577, 13.116], [0.258, 3.003, 13.862], [-1.683, 9.697, 13.902], [-3.43, 11.321, 14.101], [-1.455, 4.658, 14.157], [-6.562, 6.4, 14.369], [0.115, 6.438, 14.353], [2.472, 5.609, 14.34], [-4.219, 5.615, 14.377], [-2.598, 7.396, 14.454], [-0.619, 0.716, 14.395], [-4.355, 9.112, 14.773], [-2.406, 2.407, 14.677], [-6.699, 8.599, 15.274], [-0.047, 8.611, 15.297], [-3.123, 11.436, 16.942], [-3.72, 14.531, 17.262], [-6.416, 15.781, 17.375], [-8.932, 17.269, 17.215], [-0.789, 16.371, 17.508], [-3.586, 17.471, 16.568], [-6.376, 18.799, 16.771], [-0.761, 13.423, 17.121], [-1.137, 19.259, 17.059], [-3.832, 20.27, 17.495], [-6.391, 21.831, 17.107], [-1.39, 11.703, 19.85], [-1.656, 14.7, 19.926], [-4.422, 15.938, 19.8], [-7.25, 17.164, 19.882], [0.927, 16.501, 19.887], [-1.984, 17.748, 19.878], [-4.792, 18.858, 19.833], [-7.482, 20.152, 19.558], [-4.132, 12.838, 19.75], [-6.872, 14.077, 19.921], [-4.964, 21.934, 19.907], [-3.14, 11.472, 22.524], [-3.419, 14.5, 22.524], [-6.194, 15.711, 22.524], [-8.969, 16.923, 22.524], [-0.923, 16.317, 22.524], [-3.698, 17.528, 22.524], [-6.472, 18.74, 22.524], [-0.644, 13.289, 22.524], [-1.202, 19.345, 22.524], [-3.976, 20.556, 22.524], [-6.751, 21.768, 22.524], [-1.384, 11.674, 25.31], [-1.662, 14.702, 25.31], [-4.437, 15.913, 25.31], [-7.212, 17.124, 25.31], [0.834, 16.519, 25.31], [-1.941, 17.73, 25.31], [-4.716, 18.941, 25.31], [-7.49, 20.153, 25.31], [-4.158, 12.885, 25.31], [-6.933, 14.096, 25.31], [-4.994, 21.97, 25.31]]}, "structure_relaxed_by_DFT": {"cell_angstrom": [[4.714, 6.662, 0.0], [-8.603, 6.662, 0.0], [0.0, 0.0, 30.81]], "elements": ["Pt", "Pt", "Si", "Si", "Pt", "Pt", "Si", "Si", "Si", "Si", "Pt", "Pt", "Si", "Si", "Pt", "Pt", "Pt", "Pt", "Si", "Si", "Pt", "Pt", "Si", "Si", "Si", "Si", "Pt", "Pt", "Si", "Si", "Pt", "Pt", "Pt", "Pt", "Si", "Si", "Pt", "Pt", "Si", "Si", "Si", "Si", "Pt", "Pt", "Si", "Si", "Pt", "Pt", "Pt", "Pt", "Si", "Si", "Pt", "Pt", "Si", "Si", "Si", "Si", "Pt", "Pt", "Si", "Si", "Pt", "Pt", "Cd", "Cd", "Cd", "Cd", "Cd", "Cd", "Cd", "Cd", "Cd", "Cd", "Cd", "Cd", "Cd", "Cd", "Cd", "Cd", "Cd", "Cd", "Cd", "Cd", "Cd", "Cd", "Cd", "Cd", "Cd", "Cd", "Cd", "Cd", "Cd", "Cd", "Cd", "Cd", "Cd", "Cd", "Cd", "Cd", "Cd", "Cd", "Cd", "Cd", "Cd", "Cd", "Cd", "Cd"], "positions_angstrom": [[-0.291, 6.49, 5.5], [-6.949, 6.49, 5.5], [4.056, 5.944, 5.728], [-2.602, 5.944, 5.728], [-4.398, 7.597, 6.179], [2.261, 7.597, 6.179], [-2.742, 9.343, 6.113], [-0.798, 2.681, 6.113], [-7.005, 8.749, 5.836], [-0.347, 8.749, 5.836], [-5.365, 10.369, 6.345], [-3.42, 3.707, 6.345], [1.461, 5.281, 6.524], [-5.198, 5.281, 6.524], [-1.035, 4.694, 7.447], [-2.98, 11.356, 7.447], [-0.052, 0.835, 7.76], [-1.996, 7.497, 7.76], [-4.476, 7.166, 8.471], [2.183, 7.166, 8.471], [-6.3, 8.762, 8.751], [0.358, 8.762, 8.751], [-4.817, 10.656, 8.802], [-2.872, 3.994, 8.802], [-0.197, 2.941, 8.902], [-2.142, 9.603, 8.902], [1.311, 4.856, 9.015], [-5.347, 4.856, 9.015], [-0.482, 6.468, 9.291], [-7.14, 6.468, 9.291], [3.64, 6.087, 10.049], [-3.018, 6.087, 10.049], [-3.931, 8.851, 10.374], [-1.996, 2.191, 10.368], [-6.472, 8.483, 11.135], [0.171, 8.484, 11.134], [0.339, 3.43, 11.413], [-1.605, 10.094, 11.425], [1.846, 5.332, 11.523], [-4.811, 5.34, 11.52], [-4.115, 10.935, 11.608], [-2.165, 4.278, 11.625], [-0.676, 6.168, 11.698], [-7.327, 6.171, 11.688], [-2.483, 7.784, 12.006], [-0.532, 1.118, 11.966], [-4.978, 7.46, 12.679], [1.678, 7.468, 12.667], [-5.938, 10.217, 13.055], [-3.989, 3.562, 13.053], [0.213, 3.032, 13.872], [-1.735, 9.717, 13.898], [-3.495, 11.318, 14.061], [-1.529, 4.665, 14.114], [-6.618, 6.381, 14.325], [0.056, 6.416, 14.327], [2.429, 5.609, 14.321], [-4.256, 5.601, 14.334], [-2.672, 7.41, 14.376], [-0.676, 0.73, 14.312], [-4.416, 9.112, 14.731], [-2.464, 2.4, 14.634], [-6.763, 8.567, 15.227], [-0.115, 8.593, 15.225], [-3.187, 11.416, 16.885], [-3.768, 14.464, 17.193], [-6.472, 15.703, 17.301], [-9.009, 17.184, 17.21], [-0.833, 16.355, 17.419], [-3.704, 17.406, 16.607], [-6.483, 18.777, 16.747], [-0.817, 13.366, 17.092], [-1.238, 19.246, 17.074], [-3.958, 20.263, 17.413], [-6.508, 21.79, 17.063], [-1.403, 11.699, 19.77], [-1.678, 14.703, 19.8], [-4.447, 15.922, 19.692], [-7.237, 17.171, 19.76], [0.917, 16.486, 19.762], [-1.968, 17.723, 19.81], [-4.772, 18.858, 19.774], [-7.486, 20.156, 19.552], [-4.14, 12.838, 19.669], [-6.905, 14.059, 19.8], [-4.945, 21.96, 19.784], [-3.142, 11.476, 22.341], [-3.421, 14.505, 22.341], [-6.196, 15.716, 22.341], [-8.971, 16.927, 22.341], [-0.925, 16.322, 22.341], [-3.7, 17.533, 22.341], [-6.475, 18.744, 22.341], [-0.646, 13.293, 22.341], [-1.204, 19.35, 22.341], [-3.978, 20.561, 22.341], [-6.753, 21.772, 22.341], [-1.386, 11.678, 25.127], [-1.664, 14.706, 25.127], [-4.439, 15.918, 25.127], [-7.214, 17.129, 25.127], [0.832, 16.523, 25.127], [-1.943, 17.735, 25.127], [-4.718, 18.946, 25.127], [-7.492, 20.157, 25.127], [-4.16, 12.89, 25.127], [-6.935, 14.101, 25.127], [-4.996, 21.974, 25.127]]}, "work_of_adhesion_is_capped": "The calculated work to part is larger than the metal's own work of cohesion, so the work of adhesion is the latter. The work to part is the interface's, and a margin of under about 0.1 J/m² doesn't settle which would break first.", "notes_on_the_results": {"warnings": ["The ceramic's top, from which the height is taken, is at its highest Pt, and 0.30 Å above the bare face's. Of the atoms in its outer 1 Å, 3 of 6 Pt have risen by 0.13 to 0.30 Å and 2 of 6 Si have sunk by 0.27 Å. The rest have kept their heights within 0.1 Å."]}, "run_times": ["search of a film's placings with PET-MAD (108 atoms): 82 s on 16 vCPUs (AMD EPYC).", "r²SCAN+rVV10 relaxation of a slab, 5 runs (44 to 108 atoms): 67 to 515 s each on 16 vCPUs (AMD EPYC, Intel Xeon)."]}